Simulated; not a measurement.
{"formula": "C2H6O6Sr", "space_group": "P2_12_12_1", "property": "electric field gradients and quadrupole couplings", "method": {"name": "r²SCAN+rVV10", "program": "dft", "known_error": "In our tests on 74 crystals, 83 quadrupole couplings of various elements lay typically 10% from the measured ones, and within 25% four times in five, though small ones can be far off."}, "notes": ["The gradients are for atoms at rest. Vzz is the tensor's principal value of largest size. A coupling is the size of eQVzz/h, for the isotope's tabulated quadrupole moment Q (Stone, IAEA, INDC(NDS)-0833, 2021). A site's number counts its element's sites in the structure's order.", "Our tests had no ²H. Where water or a CH₃, NH₃ or NH₄ group turns, a measured coupling is an average, and can be far smaller.", "The remaining notes are on the crystal's structure and ground state.", "The gap in r²SCAN+rVV10 is typically 20 to 30% too narrow, by our tests."], "caution": "Some of these results are doubtful; see the notes after them.", "structure": {"cell": {"a": 7.022, "b": 7.232, "c": 11.959}, "sites": [["Sr", "4a", 0.2008, 0.2438, 0.4288], ["H", "4a", 0.0179, 0.7194, 0.416], ["H", "4a", 0.0184, 0.4636, 0.9174], ["H", "4a", 0.1153, 0.0711, 0.665], ["H", "4a", 0.1123, 0.9485, 0.2623], ["H", "4a", 0.1262, 0.4694, 0.6925], ["H", "4a", 0.2089, 0.1218, 0.8338], ["C", "4a", 0.0457, 0.1528, 0.0099], ["C", "4a", 0.2168, 0.5277, 0.1862], ["O", "4a", 0.0307, 0.0892, 0.6], ["O", "4a", 0.0459, 0.9792, 0.0064], ["O", "4a", 0.1135, 0.2562, 0.9351], ["O", "4a", 0.1283, 0.4335, 0.2578], ["O", "4a", 0.1412, 0.618, 0.1084], ["O", "4a", 0.2533, 0.0243, 0.7816]], "relaxed_in": "r²SCAN+rVV10", "starting_structure": "a calculated one from the Materials Project"}, "values": {"sites": {"Sr": {"Vzz_1e21_V_per_m2": 3.06, "asymmetry": 0.98, "isotope": "87Sr", "quadrupole_coupling_size_MHz": 22.5, "highest_NQR_line_MHz": 3.44}, "H1": {"Vzz_1e21_V_per_m2": 2.55, "asymmetry": 0.05, "isotope": "2H", "quadrupole_coupling_size_MHz": 0.176, "highest_NQR_line_MHz": 0.134}, "H2": {"Vzz_1e21_V_per_m2": 2.92, "asymmetry": 0.12, "isotope": "2H", "quadrupole_coupling_size_MHz": 0.202, "highest_NQR_line_MHz": 0.157}, "H3": {"Vzz_1e21_V_per_m2": 3.13, "asymmetry": 0.11, "isotope": "2H", "quadrupole_coupling_size_MHz": 0.217, "highest_NQR_line_MHz": 0.168}, "H4": {"Vzz_1e21_V_per_m2": 2.98, "asymmetry": 0.1, "isotope": "2H", "quadrupole_coupling_size_MHz": 0.206, "highest_NQR_line_MHz": 0.16}, "H5": {"Vzz_1e21_V_per_m2": 2.5, "asymmetry": 0.04, "isotope": "2H", "quadrupole_coupling_size_MHz": 0.173, "highest_NQR_line_MHz": 0.131}, "H6": {"Vzz_1e21_V_per_m2": 2.93, "asymmetry": 0.1, "isotope": "2H", "quadrupole_coupling_size_MHz": 0.202, "highest_NQR_line_MHz": 0.157}, "C1": {"Vzz_1e21_V_per_m2": 4.32, "asymmetry": 0.45}, "C2": {"Vzz_1e21_V_per_m2": 4.21, "asymmetry": 0.43}, "O1": {"Vzz_1e21_V_per_m2": -11.8, "asymmetry": 0.84, "Vzz_axis": "at 90° to the line to its nearest atom, an H", "isotope": "17O", "quadrupole_coupling_size_MHz": 7.28, "highest_NQR_line_MHz": 1.98}, "O2": {"Vzz_1e21_V_per_m2": -12.9, "asymmetry": 0.51, "Vzz_axis": "at 90° to its shortest bond (to C)", "isotope": "17O", "quadrupole_coupling_size_MHz": 7.99, "highest_NQR_line_MHz": 2.29}, "O3": {"Vzz_1e21_V_per_m2": -11.8, "asymmetry": 0.52, "Vzz_axis": "at 90° to its shortest bond (to C)", "isotope": "17O", "quadrupole_coupling_size_MHz": 7.29, "highest_NQR_line_MHz": 2.09}, "O4": {"Vzz_1e21_V_per_m2": -12.1, "asymmetry": 0.54, "Vzz_axis": "at 89° to its shortest bond (to C)", "isotope": "17O", "quadrupole_coupling_size_MHz": 7.47, "highest_NQR_line_MHz": 2.13}, "O5": {"Vzz_1e21_V_per_m2": -12.5, "asymmetry": 0.5, "Vzz_axis": "at 90° to its shortest bond (to C)", "isotope": "17O", "quadrupole_coupling_size_MHz": 7.76, "highest_NQR_line_MHz": 2.23}, "O6": {"Vzz_1e21_V_per_m2": -10.9, "asymmetry": 0.97, "Vzz_axis": "at 89° to the line to its nearest atom, an H", "isotope": "17O", "quadrupole_coupling_size_MHz": 6.74, "highest_NQR_line_MHz": 1.79}}}, "ground_state": {"method": "r²SCAN+rVV10", "program": "dft", "energy_above_hull_meV_per_atom": 79, "magnetic_order": "none"}, "notes_on_the_results": {"notes": ["By Löwdin's projections, O2's p orbital along the axis of Vzz holds 1.82 electrons, and the two across it 1.51 each on average; O4's p orbital along the axis of Vzz holds 1.80 electrons, and the two across it 1.51 each on average; O5's p orbital along the axis of Vzz holds 1.81 electrons, and the two across it 1.50 each on average. These counts move charge from anions to cations, so they compare only between sites with like neighbours, and to about 0.03 electron. In our tests such counts followed large changes of a gradient, but not always those of about 10%.", "Where the asymmetry is near 1, Vzz's sign and axis say little.", "The remaining notes are on the crystal's structure and ground state.", "Learned potentials relaxed some other structures of this formula and put them higher, and DFT didn't calculate them, so one may still be lower."]}, "run_times": {"this_property": ["r²SCAN+rVV10 single point with electric field gradients (60 atoms, 64 k-points): 32 s on 16 vCPUs (AMD EPYC).", "r²SCAN+rVV10 single point (60 atoms, 64 k-points): 37 s on 16 vCPUs (AMD EPYC).", "Together these used 18 vCPU-minutes."]}}